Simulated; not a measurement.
{"formula": "MgMnP", "space_group": "Pnma", "property": "relaxed structure and formation energy", "method": {"name": "r²SCAN", "program": "dft", "known_error": "On magnetic metals in our tests, it missed measured formation enthalpies by 0.08 eV per atom and volumes by 2% on average. Its competing phases and elements may have used any of our builds. Put on one zero, their energies agreed within 0.13 meV per atom in nine of ten, but about one magnetic run in fifty ended in another state."}, "notes": ["A learned potential took the relaxation's first steps, and DFT finished it. No distortion of lower symmetry was looked for, except any that an order of spins or orbitals brings, so the crystal may be unstable against one.", "The hull is built from a list of measured and predicted phases of these elements, in the same method. Most of those were relaxed by a learned potential and then loosely by DFT, which in a few left the potential's cell as it was.", "In our tests the cohesive energies of 22 transition metals missed by 0.4 eV per atom on average, and a compound carries its elements' errors in proportion.", "The states at the Fermi level are averaged over about 0.1 eV.", "r²SCAN can give a metal moments that are too large, or that the real one lacks, and can choose the wrong order.", "r²SCAN's large moments on Mn made several metals' volumes over 5% too large in our tests."], "values": {"formation_energy_eV_per_atom": -0.578, "energy_above_hull_meV_per_atom": 65, "cohesive_energy_eV_per_atom": 3.35, "band_gap_eV": 0.0, "states_at_fermi_level_per_eV_per_atom": 0.32, "unenhanced_sommerfeld_coefficient_mJ_per_K2_per_mol_of_atoms": 0.75, "density_g_per_cm3": 3.99, "volume_Å3_per_atom": 15.3, "magnetic_order": "antiferromagnetic", "kind_of_order_is_decided_in_this_method": true, "net_moment_μB_per_formula_unit": 0.0, "dimensions_of_bonding": 3, "is_polar": false, "nearest_neighbours_Å": {"Mn–P": 2.43, "Mg–P": 2.65}, "neighbours": {"Mg": "5 P (1 at 2.65, 2 at 2.73 and 2 at 2.78 Å) and 6 Mn at 2.85 to 3.15 Å", "Mn": "4 P (1 at 2.43, 2 at 2.44 and 1 at 2.53 Å), 2 Mn at 2.72 Å and 6 Mg at 2.85 to 3.15 Å [MnP₄ tetrahedron, angles 100 to 114°]", "P": "4 Mn (1 at 2.43, 2 at 2.44 and 1 at 2.53 Å) and 5 Mg (1 at 2.65, 2 at 2.73 and 2 at 2.78 Å)"}, "shortest_distances_of_other_pairs_Å": {"Mg–Mg": 3.19}, "lowest_mixture_of_other_formulas": [{"formula": "Mg3P2", "space_group": "Ia-3", "share_of_atoms": 0.556, "formation_energy_eV_per_atom": -0.824, "structure_is_from": "the Materials Project"}, {"formula": "Mn2P", "space_group": "Pnma", "share_of_atoms": 0.333, "formation_energy_eV_per_atom": -0.553, "structure_is_by_analogy": true}, {"formula": "Mn", "share_of_atoms": 0.111}], "energy_above_that_mixture_meV_per_atom": 65}, "structure": {"cell": {"a": 6.662, "b": 3.827, "c": 7.203}, "sites": [["Mg", "4c", 0.0291, 0.25, 0.1755], ["Mn", "4c", 0.1306, 0.25, 0.5592], ["P", "4c", 0.2582, 0.25, 0.8751]], "relaxed_in": "r²SCAN", "before_relaxation": {"source": "a calculated one from the Alexandria database", "space_group": "Pnma", "cell": {"a": 6.418, "b": 3.695, "c": 6.976}, "sites": [["Mg", "4c", 0.0157, 0.25, 0.1663], ["Mn", "4c", 0.1387, 0.25, 0.5515], ["P", "4c", 0.2879, 0.25, 0.8658]]}}, "notes_on_the_results": {"notes": ["Through its 5 P, Mg shares edges with 6 Mg and 6 Mn, and corners with 8 Mg (Mg–P–Mg 136 to 140°) and 8 Mn. Through its 4 P, Mn shares edges with 6 Mg and 2 Mn, and corners with 8 Mg and 8 Mn (Mn–P–Mn 103 to 128°).", "The formation energy is relative to hcp Mg, antiferromagnetic δ-Mn (lower in r²SCAN than its usual form) and black P (measured enthalpies usually start from red P or else from white P, which lies higher).", "The Mn₂P in the mixture lies 18 meV per atom below a measured form, which is in space group P-62m (COD 1539073).", "Another structure of this formula, one from Alexandria in space group P4/nmm, lies 2 meV per atom above the crystal, which counts as a tie, and has nearly the same volume."]}, "run_times": {"relaxation_and_ground_state": ["The learned potential PET-OMat, first guess at the structure, which DFT may not use (12 atoms): 7 s on 4 vCPUs (Intel Xeon).", "r²SCAN single point, 8 runs (12 atoms, spin-polarised): from 10 s (192 k-points, light settings) to 45 s (168 k-points, light settings) on 4 vCPUs, summing to 2.8 min.", "r²SCAN single point, 12 runs (spin-polarised): from 6 s (12 atoms, 168 k-points, light settings) to 26 s (12 atoms, 500 k-points) on 16 vCPUs, summing to 2.6 min.", "r²SCAN relaxation, 4 runs (spin-polarised): from 11 s (12 atoms, 224 k-points, 2 steps) to 89 s (24 atoms, 120 k-points, 8 steps) on 16 vCPUs (Intel Xeon), summing to 2.8 min.", "r²SCAN single point with band energies (12 atoms, 500 k-points, bands at 332 k-points, spin-polarised): 17 s on 16 vCPUs (AMD EPYC).", "Together these used 1.7 vCPU-hours."]}}